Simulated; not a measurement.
{"formula": "Bi3IrO7", "space_group": "Cmcm", "property": "relaxed structure and formation energy", "method": {"name": "r²SCAN", "program": "The DFT code, and the DFT code for spin–orbit coupling, in r²SCAN's locally collinear form", "known_error": "On oxides and halides in our tests, it missed measured formation enthalpies by 0.07 eV per atom and volumes by 1% on average. Its competing phases and elements may have used any of our builds. Put on one zero, their energies agreed within 0.13 meV per atom in nine of ten, but about one magnetic run in fifty ended in another state."}, "notes": ["A learned potential took the relaxation's first steps, and DFT finished it. No distortion of lower symmetry was looked for, except any that an order of spins or orbitals brings, so the crystal may be unstable against one.", "The values with spin–orbit coupling rest on a further run, with no atom moved and the spins started along c. All the others leave it out. In our tests on four compounds of Pb, formation energies lay 0.12 eV per atom below measured enthalpies on average without the coupling, and 0.03 below with it.", "The hull is built from a list of measured and predicted phases of these elements, in the same method. Most of those were relaxed by a learned potential and then loosely by DFT, which in a few left the potential's cell as it was.", "In our tests the cohesive energies of 22 transition metals missed by 0.4 eV per atom on average, and a compound carries its elements' errors in proportion.", "Without spin–orbit coupling, which lowers free atoms of Tl, Pb, Bi and Po, the cohesive energy is too high.", "The states at the Fermi level are averaged over about 0.1 eV.", "A label such as Bi1 counts that element's sites, in the structure's order.", "The formation energy is relative to rhombohedral Bi, fcc Ir and O₂ molecules.", "Without a U, r²SCAN can turn an insulating oxide or halide with moments into a metal.", "r²SCAN can give a metal moments that are too large, or that the real one lacks, and can choose the wrong order."], "caution": "Some of these results are doubtful; see the notes after them.", "structure": {"cell": {"a": 7.701, "b": 10.678, "c": 7.5}, "sites": [["Bi", "4a", 0, 0, 0], ["Bi", "8g", 0.2352, 0.2634, 0.25], ["Ir", "4b", 0, 0.5, 0], ["O", "4c", 0, 0.137, 0.25], ["O", "4c", 0, 0.4407, 0.25], ["O", "4c", 0, 0.8629, 0.25], ["O", "16h", 0.1918, 0.3781, 0.5308]], "relaxed_in": "r²SCAN", "before_relaxation": {"source": "a calculated one from the Alexandria database", "space_group": "Cmcm", "cell": {"a": 7.767, "b": 10.785, "c": 7.567}, "sites": [["Bi", "4a", 0, 0, 0], ["Bi", "8g", 0.2347, 0.2647, 0.25], ["Ir", "4b", 0, 0.5, 0], ["O", "4c", 0, 0.1376, 0.25], ["O", "4c", 0, 0.4403, 0.25], ["O", "4c", 0, 0.8635, 0.25], ["O", "16h", 0.1929, 0.3782, 0.5284]]}}, "values": {"formation_energy_eV_per_atom": -1.14, "energy_above_hull_meV_per_atom": 32, "cohesive_energy_eV_per_atom": 4.22, "band_gap_eV": 0.0, "states_at_fermi_level_per_eV_per_atom": 0.26, "unenhanced_sommerfeld_coefficient_mJ_per_K2_per_mol_of_atoms": 0.61, "density_g_per_cm3": 10.03, "volume_Å3_per_atom": 14.02, "magnetic_order": "ferromagnetic", "kind_of_order_is_decided_in_this_method": false, "net_moment_μB_per_formula_unit": 0.77, "formation_energy_with_spin_orbit_eV_per_atom": -1.019, "band_gap_with_spin_orbit_eV": 0.0, "states_at_fermi_level_with_spin_orbit_per_eV_per_atom": 0.28, "dimensions_of_bonding": 3, "is_polar": false, "nearest_neighbours_Å": {"Ir–O": 1.98, "Bi–O": 2.26}, "neighbours": {"Bi1": "8 O (4 at 2.38 and 4 at 2.72 Å)", "Bi2": "7 O at 2.26 to 2.62 Å", "Ir": "6 O at 1.98 Å [IrO₆ octahedron, angles 84 to 96°]", "O1 and O3": "4 Bi at 2.26 to 2.38 Å", "O2": "2 Ir at 1.98 Å (143° apart) and 2 Bi at 2.62 Å", "O4": "1 Ir at 1.98 Å and 3 Bi (1 at 2.30, 1 at 2.46 and 1 at 2.72 Å)"}, "shortest_distances_of_other_pairs_Å": {"Bi–Bi": 3.62, "Bi–Ir": 3.63, "Ir–Ir": 3.75}, "lowest_mixture_of_other_formulas": [{"formula": "Bi3Ir3O11", "space_group": "Pn-3", "share_of_atoms": 0.515, "formation_energy_eV_per_atom": -1.102, "structure_is_from": "the Materials Project"}, {"formula": "Bi4O7", "space_group": "P-1", "share_of_atoms": 0.333, "formation_energy_eV_per_atom": -1.197, "structure_is_from": "the Materials Project"}, {"formula": "Bi2O3", "space_group": "P2_1/c", "share_of_atoms": 0.151, "formation_energy_eV_per_atom": -1.284, "structure_is_from": "the Materials Project"}], "energy_above_that_mixture_meV_per_atom": 21}, "notes_on_the_results": {"notes": ["With spin–orbit coupling, Ir's spin density can point many ways within each atom, and r²SCAN has no unique form for that. The run with it takes the locally collinear form, which follows the spin's direction at each point. The gap and Ir's spin can depend strongly on that choice, and on the code. The projected form, which is the DFT code's default and takes only the spin along one axis, tends to give narrower gaps, and the multicollinear form wider ones. None is known to be the most accurate. We haven't tested this form's energies or densities of states against another code.", "Another state ties with parallel spins, which are shown by convention.", "Through its 8 O, Bi1 shares edges with 10 Bi and 2 Ir. Through its 7 O, Bi2 shares edges with 7 Bi and 2 Ir, and corners with 1 Bi and 2 Ir. Through its 6 O, Ir shares edges with 6 Bi, and corners with 4 Bi and 2 Ir (Ir–O–Ir 143°).", "The crystal lies 32 meV per atom above another structure of this formula, one built by analogy with a form of Bi₃SbO₇, in space group P-1. That structure has a formation energy of −1.172 eV per atom and 14.4 Å³ per atom, and is listed with 22 atoms in its primitive cell. On its own mesh of k-points, that structure's gap is zero in r²SCAN (a full calculation may find another magnetic order, and a gap that differs by about 1 eV).", "The magnetic order is undecided, since the lowest states are too close to rank with confidence."]}, "run_times": {"relaxation_and_ground_state": ["The learned potential PET-MAD, first guess at the structure, which DFT may not use (22 atoms): 16 s on 4 vCPUs (AMD EPYC).", "r²SCAN single point, 15 runs: from 11 s (22 atoms, 90 k-points, spin-polarised, light settings) to 4.9 min (44 atoms, 90 k-points, spin-polarised, light settings) on 4 vCPUs, summing to 23 min.", "r²SCAN single point (44 atoms, 150 k-points, spin-polarised): 30 s on 16 vCPUs (AMD EPYC).", "r²SCAN relaxation (22 atoms, 128 k-points, spin-polarised, 6 steps): 19 s on 16 vCPUs (AMD EPYC).", "r²SCAN single point with band energies (22 atoms, 300 k-points, bands at 140 k-points, spin-polarised): 5.3 min on 16 vCPUs (Intel Xeon).", "r²SCAN single point (22 atoms, 64 k-points, with the density of states on a finer mesh, spin-polarised): 3.1 min on 16 vCPUs (Intel Xeon).", "r²SCAN+SOC single point (22 atoms, 64 k-points, with the density of states on a finer mesh): 2.5 min on 16 vCPUs (Intel Xeon).", "Together these used 4.7 vCPU-hours."]}}